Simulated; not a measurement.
{"title": "The residual resistivity of CuAl2 (θ phase) with Ti on sites of Al, 11.9 for each 100 of all its sites, which is 18% of its Al sites", "composition, at.%": {"Cu": 33.3, "Al": 54.8, "Ti": 11.9}, "the perfect crystal": "CuAl2 (θ phase), I4/mcm (140)", "series": ["The residual resistivity of CuAl2 (θ phase) with Ti on sites of Al", "The residual resistivity of CuAl2 (θ phase) with defects, about 12 for each 100 of all the crystal's sites", "The residual resistivity of aluminides with Ti on sites of Al, about 12 for each 100 of all the crystal's sites"], "method": "The Kubo–Greenwood formula, summed by our own script on the levels and velocities of plane-wave PAW DFT in VASP 6.6.1, in r²SCAN, PBEsol and LDA, all on structures that PBEsol relaxed at 400 eV on 2×2×2 k-points. Each method has one self-consistent run on each cell, on 8 other inequivalent k-points, at 400 eV, with a Gaussian smearing of 0.1 eV and the PBE PAW datasets Al, Ti_pv and Cu. The runs have no spin, and no moments were tried. A periodic cell conducts perfectly by itself, so each one's conductivity, as a mean over directions, was summed with an added scattering rate η of 0.1 to 0.5 eV (a Lorentzian's half width), and fitted to 1/(ρ + aη) + cη. The result is the cells' mean ρ, and the extrapolation is our own. The atoms are at rest, so it leaves out phonons, as well as grain boundaries, surfaces, spin–orbit coupling and localisation beyond the cell.", "structures found by": "Three supercells of different shapes each had 70 Cu and 140 Al sites. In each, 25 random Al atoms were replaced by Ti. Each cell was shaken and relaxed on the learned potential PET-MAD, and PBEsol then relaxed its atoms and its cell. The disorder is frozen in, and wasn't annealed. We didn't calculate whether the crystal would hold so much, or would hold it in this form, so a real film may instead have other defects, clusters or a second phase.", "our tests": "We compared about 680 of our results with about 3 defects for each 100 sites, in PBEsol, with the dilute limit by another method and program, which they needn't match exactly. In hosts with ample carriers, about 530 defects with no spin gave a median of 0.99 times that limit, with four fifths between 0.78 and 1.22 times, and all between 0.3 and 2.5. Another 70 weak scatterers, whose limit is under 5 µΩ·cm, gave 0.8 to 2.3 times, and 34 that were run with spin 0.2 to 1.9. In semimetals and other hosts with few carriers, 46 gave 0.1 to 3.3 times. That leaves out the cases that we call unresolved and ten whose guests lay in another place, and no larger amount was compared. The functionals share these errors, so their spread is no bound on them.", "lab check": "This method narrowly passed its lab check on crystals. r²SCAN (or PBEsol, for three with moments) was off by a factor of 1.32 on average, where our limit for passing is 1.35, against the measured residual resistivities of 21 crystals with 2 to 26% of vacancies or solutes. It gave 0.6 to 1.3 times the measured value, but 3.5 times for one nitride whose perfect crystal is unstable. It put in the right order all ten pairs that differ only in amount, and whose measured values differ by over 20%. None had interstitials or exchanged atoms, and none was of NiAl, TiN, Ru, Mo, Rh or Ir.", "results": {"r²SCAN": {"the residual resistivity, in µΩ·cm": 105, "the same from each cell alone, µΩ·cm": [106, 104, 106], "the same from η of 0.2 to 0.6 eV, µΩ·cm": 105, "the same for the perfect crystal, which should give zero, µΩ·cm": 0.8, "states at the Fermi level, per eV and atom": 0.46, "the perfect crystal's states there": 0.29}, "PBEsol": {"the residual resistivity, in µΩ·cm": 102, "the same from each cell alone, µΩ·cm": [104, 100, 102], "the same from η of 0.2 to 0.6 eV, µΩ·cm": 102, "the same for the perfect crystal, which should give zero, µΩ·cm": 0.7, "states at the Fermi level, per eV and atom": 0.51, "the perfect crystal's states there": 0.31}, "LDA": {"the residual resistivity, in µΩ·cm": 102, "the same from each cell alone, µΩ·cm": [104, 99.5, 101], "the same from η of 0.2 to 0.6 eV, µΩ·cm": 101, "the same for the perfect crystal, which should give zero, µΩ·cm": 0.7, "states at the Fermi level, per eV and atom": 0.52, "the perfect crystal's states there": 0.31}}, "the methods' range, as % of their mean": 3, "the resistivity over the number of defects for each 100 of all the sites, µΩ·cm": {"r²SCAN": 8.8, "PBEsol": 8.6, "LDA": 8.6}, "each element's rough share of the states at the Fermi level within the atoms' spheres, in r²SCAN, %": {"Cu": 29, "Al": 15, "Ti": 56}, "the relaxed cells, in PBEsol": {"density, g/cm³": 4.78, "the perfect crystal's density, g/cm³": 4.49, "swelling over the perfect crystal with as many sites, % by volume (unsure by 0.5 points or more)": -0.2, "the largest principal strain of any cell against the perfect crystal, at equal volumes, % (unsure by up to 2 points)": 1.2, "rms move of the atoms from their sites, Å": 0.15, "shortest and typical distance from an atom of the first element to the nearest of the second, Å": {"Ti–Ti": [2.54, 3.03], "Ti–Cu": [2.52, 2.62], "Ti–Al": [2.63, 2.71], "Cu–Cu": [2.34, 2.39], "Cu–Al": [2.4, 2.49], "Al–Al": [2.58, 2.71]}}, "the first cell": {"vectors, Å": [[-11.865, -5.905, 4.806], [-6.098, 12.086, -4.878], [-2.937, -8.954, -12.061]], "atoms, Å": [["Al", -16.94, -1.88, -9.75], ["Al", -16.02, -6.99, -7.21], ["Al", -15.77, -4.89, -9.79], ["Al", -16.77, -4.01, -7.36], ["Al", -13.98, 1.28, -12.13], ["Al", -12.93, -4.1, -9.62], ["Al", -12.87, -1.81, -12.1], ["Al", -13.98, -0.71, -9.75], ["Al", -9.93, -0.89, -12.07], ["Al", -9.96, 1.25, -14.61], ["Al", -10.94, 2.3, -12.19], ["Al", -12.75, -9.78, -4.87], ["Al", -13.07, -7.87, -7.34], ["Al", -13.94, -6.76, -4.88], ["Al", -9.74, -6.85, -7.23], ["Al", -9.89, -5.0, -9.61], ["Al", -11.1, -3.78, -7.24], ["Al", -7.98, 1.03, -12.17], ["Al", -7.06, -3.95, -9.69], ["Al", -7.1, -1.97, -12.16], ["Al", -8.16, -1.03, -9.63], ["Al", -7.93, -4.93, -7.2], ["Al", -12.85, 2.31, -9.65], ["Al", -6.64, -7.83, -7.22], ["Al", -7.87, -6.74, -4.77], ["Al", -5.12, -2.1, -9.6], ["Al", -3.91, -5.09, -9.6], ["Al", -4.92, -3.85, -7.22], ["Al", -10.79, -7.96, -4.83], ["Al", -15.91, -0.84, -7.29], ["Al", -15.87, 1.25, -9.85], ["Al", -16.99, 2.28, -7.34], ["Al", -14.09, 1.12, -7.29], ["Al", -12.86, -1.84, -7.18], ["Al", -10.9, 4.22, -9.69], ["Al", -9.93, 0.98, -9.63], ["Al", -10.99, 2.19, -7.26], ["Al", -13.75, -10.82, -2.4], ["Al", -6.86, 2.1, -9.73], ["Al", -7.99, 5.11, -9.86], ["Al", -9.8, -6.79, -2.49], ["Al", -9.96, -4.88, -4.86], ["Al", -11.05, -3.81, -2.56], ["Al", -7.97, 1.02, -7.32], ["Al", -6.86, -3.83, -4.8], ["Al", -6.99, -2.02, -7.29], ["Al", -8.14, -0.88, -4.91], ["Al", -16.99, -1.83, -4.91], ["Al", -3.99, -0.87, -7.28], ["Al", -15.83, -4.89, -4.88], ["Al", -4.9, -1.96, -4.83], ["Al", -9.92, 5.14, -7.21], ["Al", -3.71, -4.96, -4.86], ["Al", -4.9, -3.83, -2.41], ["Al", -13.94, -4.86, -2.49], ["Al", -12.77, -7.94, -2.45], ["Al", -2.04, -0.81, -4.78], ["Al", -10.58, -7.64, 0.06], ["Al", -16.0, -0.93, -2.49], ["Al", -16.01, 1.38, -4.9], ["Al", -17.05, 2.3, -2.47], ["Al", -7.92, -4.91, -2.44], ["Al", -13.05, 2.08, -4.85], ["Al", -12.79, 4.18, -7.3], ["Al", -13.91, 5.24, -4.82], ["Al", -14.14, 1.02, -2.52], ["Al", -12.89, -3.84, -0.06], ["Al", -12.99, -1.91, -2.69], ["Al", -14.17, -0.85, -0.05], ["Al", -10.26, -1.1, -2.39], ["Al", -10.0, 1.0, -4.9], ["Al", -11.03, 2.14, -2.4], ["Al", -8.05, 7.15, -7.41], ["Al", -6.97, 1.97, -4.75], ["Al", -6.98, 4.15, -7.33], ["Al", -8.1, 4.97, -4.8], ["Al", -11.01, -1.88, 0.14], ["Al", -15.81, 5.19, -2.3], ["Al", -9.85, -4.91, 0.04], ["Al", -10.93, -3.72, 2.5], ["Al", -7.13, -4.06, 0.1], ["Al", -6.91, -2.05, -2.35], ["Al", -8.02, -0.88, 0.04], ["Al", -3.94, -0.93, -2.31], ["Al", -4.07, 1.07, -4.92], ["Al", -5.1, 2.02, -2.49], ["Al", -2.05, 1.03, -2.36], ["Al", -7.04, 8.06, -4.8], ["Al", -6.94, 10.1, -7.29], ["Al", -1.92, -0.89, 0.01], ["Al", -13.96, 7.13, -2.27], ["Al", -12.99, 2.21, -0.06], ["Al", -12.81, 4.14, -2.37], ["Al", -9.94, 4.94, -2.48], ["Al", -9.93, 7.01, -4.9], ["Al", -11.17, 8.3, -2.43], ["Al", -9.99, 0.94, -0.03], ["Al", -13.92, -6.82, -9.74], ["Al", -8.1, 6.96, -2.43], ["Al", -6.92, 1.93, -0.2], ["Al", -11.12, -3.92, -12.03], ["Al", -4.23, 5.0, -2.5], ["Al", -16.09, 1.15, -0.04], ["Al", -10.67, -7.92, -9.62], ["Al", -9.85, -10.81, -9.58], ["Al", -8.06, -5.05, -12.13], ["Al", -6.75, -9.88, -9.87], ["Al", -7.83, -6.88, -9.77], ["Al", -17.14, -7.95, -9.71], ["Al", -12.87, -1.92, 2.37], ["Al", -5.13, -3.87, -12.1], ["Al", -13.66, -10.67, -7.31], ["Al", -18.78, -3.85, -9.75], ["Al", -18.8, -1.78, -12.13], ["Al", -19.97, -0.78, -9.62], ["Ti", -4.87, -7.85, -9.64], ["Ti", -14.1, -5.11, -7.21], ["Ti", -11.14, -1.95, -9.7], ["Ti", -9.91, 5.18, -12.09], ["Ti", -12.91, -3.87, -4.96], ["Ti", -14.24, -0.64, -4.89], ["Ti", -9.96, -0.86, -7.32], ["Ti", -18.59, -2.06, -7.33], ["Ti", -11.04, -1.94, -4.91], ["Ti", -5.23, 2.11, -7.24], ["Ti", -18.62, 2.59, -4.96], ["Ti", -11.15, 3.99, -4.93], ["Ti", -8.26, 0.68, -2.48], ["Ti", -5.18, 3.96, -4.92], ["Ti", -16.93, -3.76, -12.12], ["Ti", -5.15, -2.26, 0.01], ["Ti", -13.97, -4.93, -12.1], ["Ti", -12.77, -9.59, -9.66], ["Ti", -7.03, 3.95, -2.4], ["Ti", -17.06, 4.08, -0.05], ["Ti", -8.25, -0.81, -14.5], ["Ti", -15.81, -0.71, -12.04], ["Ti", -10.96, -9.54, -7.25], ["Ti", -3.82, 0.95, -0.12], ["Ti", -3.76, -6.72, -12.07], ["Cu", -17.84, -5.9, -8.51], ["Cu", -6.11, -0.08, -10.87], ["Cu", -14.82, -2.8, -10.87], ["Cu", -14.79, -2.83, -8.5], ["Cu", -11.92, 0.2, -13.35], ["Cu", -11.93, 0.3, -10.96], ["Cu", -14.97, -8.94, -6.04], ["Cu", -14.81, -8.82, -3.69], ["Cu", -11.83, -6.01, -8.43], ["Cu", -11.85, -6.05, -6.06], ["Cu", -9.04, -3.02, -10.87], ["Cu", -9.02, -3.03, -8.42], ["Cu", -8.67, -8.77, -6.0], ["Cu", -14.9, 3.22, -8.47], ["Cu", -5.95, -5.79, -8.41], ["Cu", -5.86, -5.8, -5.97], ["Cu", -17.87, 0.2, -8.53], ["Cu", -17.87, 0.25, -6.13], ["Cu", -14.99, -2.83, -6.13], ["Cu", -15.01, -2.86, -3.72], ["Cu", -12.05, 0.25, -8.52], ["Cu", -12.04, 0.24, -6.08], ["Cu", -8.92, 2.97, -10.87], ["Cu", -8.94, 3.1, -8.5], ["Cu", -11.89, -5.95, -3.63], ["Cu", -11.85, -5.85, -1.23], ["Cu", -8.9, -2.97, -6.02], ["Cu", -8.88, -2.9, -3.59], ["Cu", -6.02, -0.01, -8.53], ["Cu", -6.04, -0.07, -6.08], ["Cu", -5.81, -5.83, -3.6], ["Cu", -12.0, 6.25, -6.09], ["Cu", -2.93, -2.83, -6.05], ["Cu", -2.88, -2.88, -3.61], ["Cu", -6.07, 6.2, -8.55], ["Cu", -6.15, 6.1, -6.13], ["Cu", -14.89, 3.32, -6.12], ["Cu", -14.86, 3.24, -3.64], ["Cu", -14.87, -2.88, -1.3], ["Cu", -3.03, 3.0, -3.66], ["Cu", -12.04, 0.18, -3.62], ["Cu", -12.15, 0.08, -1.22], ["Cu", -8.93, 3.03, -6.1], ["Cu", -9.04, 2.91, -3.67], ["Cu", -11.83, -5.79, 1.2], ["Cu", -11.8, -5.83, 3.55], ["Cu", -9.03, -2.94, -1.2], ["Cu", -8.99, -2.89, 1.23], ["Cu", -6.03, -0.1, -3.68], ["Cu", -5.99, -0.07, -1.26], ["Cu", -8.98, 9.11, -6.05], ["Cu", -9.07, 8.99, -3.64], ["Cu", -14.97, 3.03, -1.29], ["Cu", -17.92, -5.88, -10.9], ["Cu", -11.92, 6.18, -3.65], ["Cu", -11.85, 6.18, -1.25], ["Cu", -12.14, 0.14, 1.16], ["Cu", -15.05, -8.8, -8.52], ["Cu", -8.98, 2.9, -1.2], ["Cu", -11.81, -6.07, -10.86], ["Cu", -6.17, 6.01, -3.67], ["Cu", -9.09, -2.96, -13.24], ["Cu", -11.79, -11.8, -8.44], ["Cu", -11.86, -11.83, -6.01], ["Cu", -8.82, -8.94, -10.9], ["Cu", -8.63, -8.8, -8.44], ["Cu", -3.03, 3.11, -1.27], ["Cu", -5.97, -5.83, -10.9], ["Cu", -8.93, 3.2, -15.76], ["Cu", -8.87, 3.07, -13.3]]}, "run_times": ["relaxations with the learned potential PET-MAD, and not DFT, 4 runs (210 atoms): 43 to 53 s each on 4 vCPUs (AMD EPYC, Intel Xeon).", "PBEsol relaxation, in VASP, 5 runs (210 atoms): 405 to 8,252 s each on 32 vCPUs (AMD EPYC, Intel Xeon).", "r²SCAN single point with optical matrix elements, in VASP, 6 runs (210 atoms): 1,344 to 6,255 s each on 32 vCPUs (AMD EPYC, Intel Xeon).", "PBEsol single point with optical matrix elements, in VASP, 6 runs (210 atoms): 1,406 to 3,242 s each on 32 vCPUs (AMD EPYC, Intel Xeon).", "LDA single point with optical matrix elements, in VASP, 6 runs (210 atoms): 1,351 to 3,205 s each on 32 vCPUs (AMD EPYC, Intel Xeon)."]}